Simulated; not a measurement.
{"formula": "CoC4N6", "space_group": "Pnnm", "property": "Bader charges", "method": {"name": "r²SCAN, with Bader's analysis of the density", "program": "our DFT code", "known_error": "In our tests on over 100 crystals, our DFT code's and VASP's mean charges of an element differed by 0.01 e in the median, and by about 0.3 e at most, in perchlorates, where our DFT code's match a calculation with all the electrons."}, "notes": ["Sites are numbered by element in the order of the structure's list, and are given only where an element's atoms differ by 0.05 e or more.", "A Bader charge is not an oxidation state: in a salt it's usually smaller, and in an alloy it also counts how the atoms share the space.", "Our own script averages the atoms' charges, and gives any maximum of the density on a bond between two like atoms of a non-metal or metalloid to those atoms.", "The remaining notes are on the crystal's structure and ground state.", "r²SCAN can choose the wrong magnetic order, or give one to a crystal that really has none."], "caution": "The crystal's structure or ground state is in some doubt; see the notes after the results.", "structure": {"cell": {"a": 6.029, "b": 7.057, "c": 7.38}, "sites": [["Co", "2a", 0, 0, 0], ["C", "8h", 0.2516, 0.3392, 0.1529], ["N", "4g", 0.1837, 0.2664, 0], ["N", "8h", 0.1964, 0.8945, 0.205]], "relaxed_in": "r²SCAN", "starting_structure": "a measured one from the Crystallography Open Database"}, "values": {"mean_charges_e": {"Co": 1.44, "C": 1.77, "N": -1.42}, "charges_of_unlike_sites_e": {"N1": -1.49, "N2": -1.39}, "mean_basin_volumes_Å3": {"Co": 9.0, "C": 7.7, "N": 18.3}}, "ground_state": {"method": "r²SCAN", "program": "our DFT code", "energy_above_hull_meV_per_atom": 333, "magnetic_order": "ferromagnetic"}, "notes_on_the_results": {"notes": ["The basins leave out 5% of the cell, where the density is under 0.001 electrons per bohr³.", "The remaining notes are on the crystal's structure and ground state.", "Without a U, the gap in r²SCAN of a compound with moments on an open d shell can be several times too narrow."]}, "run_times": {"this_property": ["Our DFT code, r²SCAN single point with Bader charges (22 atoms, 120 k-points, spin-polarised): 31 s on 16 vCPUs (AMD EPYC)."]}}